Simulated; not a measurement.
{"formula": "C5H7BClNO2", "space_group": "Pc", "property": "band gap", "method": {"name": "HSE06, without phonons or spin–orbit coupling, but for the values that name the coupling", "program": "dft", "known_error": "In our tests on crystals of molecules or rare-gas atoms, HSE06's gap was 2 to 4.6 eV narrower than our G₀W₀'s and 3.8 narrower than one measured band gap, though 0.3 above one edge of absorption."}, "notes": ["Coordinates of k are in the reciprocal axes of the conventional cell."], "structure": {"cell": {"a": 6.199, "b": 5.184, "c": 10.989, "beta": 106.03}, "sites": [["C", "2a", 0, 0.0094, 0], ["C", "2a", 0.0187, 0.1424, 0.398], ["C", "2a", 0.6798, 0.2485, 0.5074], ["C", "2a", 0.8254, 0.0481, 0.5536], ["C", "2a", 0.8687, 0.3401, 0.3541], ["H", "2a", 0.1476, 0.1089, 0.3502], ["H", "2a", 0.2227, 0.531, 0.175], ["H", "2a", 0.3514, 0.2144, 0.9307], ["H", "2a", 0.5434, 0.3038, 0.5456], ["H", "2a", 0.597, 0.5377, 0.372], ["H", "2a", 0.8003, 0.0634, 0.1317], ["H", "2a", 0.8734, 0.4626, 0.2751], ["B", "2a", 0.1659, 0.2414, 0.0539], ["O", "2a", 0.1183, 0.3863, 0.146], ["O", "2a", 0.3387, 0.3069, 0.006], ["N", "2a", 0.7062, 0.3878, 0.4099], ["Cl", "2a", 0.4365, 0.1615, 0.7559]], "relaxed_in": "r²SCAN+rVV10", "starting_structure": "a measured one from the Crystallography Open Database"}, "values": {"band_gap_eV": 4.54, "gap_type": "direct", "valence_top_at": "zone-boundary point k = (0.5, 0, 0)", "conduction_bottom_at": "zone-boundary point k = (0.5, 0, 0)", "least_direct_gap_eV": 4.54, "band_gap_with_spin_orbit_eV": 4.53}, "ground_state": {"method": "r²SCAN+rVV10", "program": "dft", "energy_above_hull_meV_per_atom": 205, "band_gap_eV": 3.61, "magnetic_order": "none"}, "notes_on_the_results": {"notes": ["The valence bands are as high at a point near k = (0.49, 0.17, 0), to within 0.01 eV.", "The gap with spin–orbit coupling is HSE06's, less the 0.01 eV that the coupling takes from the gap in r²SCAN on this structure.", "The remaining notes are on the crystal's structure and ground state.", "Its volume ends 6% smaller than in the measured structure from which it began. The calculation leaves out thermal and zero-point expansion."]}, "run_times": {"this_property": ["HSE06 single point with band energies (34 atoms, 18 k-points, bands at 9 k-points): 38 s on 16 vCPUs (Intel Xeon).", "r²SCAN single point (34 atoms, 32 k-points): 15 s on 4 vCPUs (Intel Xeon).", "r²SCAN single point (34 atoms, 120 k-points): 18 s on 16 vCPUs (Intel Xeon).", "r²SCAN single point with band energies, 3 runs (34 atoms, 32 k-points): from 12 s (bands at 25 k-points) to 32 s (bands at 86 k-points) on 16 vCPUs (Intel Xeon), summing to 61 s.", "r²SCAN+SOC single point with band energies (34 atoms, 32 k-points, with a search for the band edges over many further k-points): 76 s on 16 vCPUs (Intel Xeon).", "Together these used 52 vCPU-minutes.", "Of these, the runs added for a study of the band edges with spin–orbit coupling (methods run: r²SCAN, r²SCAN+SOC) used 42 vCPU-minutes.", "A calculation may also rest on runs that weren't added for it."]}}